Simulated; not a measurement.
{"formula": "AgGe2SiP4", "space_group": "Fmm2", "property": "orbital make-up of the electronic states", "method": {"name": "r²SCAN, with Löwdin's projections of the states", "program": "our DFT code", "known_error": "In our tests on 61 crystals, our DFT code and VASP agreed within 0.05 eV on a centre and 1 point on a share nine times in ten, but another choice of orbitals often changes a share by 10 to 60% of itself, and typically moves a centre by 0.1 eV, or by 0.3 for an early metal's d and 0.7 for a metal's p."}, "notes": ["Our DFT code projects the states on free atoms' orbitals, made orthogonal by Löwdin's method, and our own script averages over energy, so counts and shares are approximate.", "A shell's centre is the mean energy of the middle 80% of its filled states, over all its element's atoms, and its marks are the means around their 10% and 90% points. Its count includes its share of the bonds, so a formally empty shell has one too.", "Energies are from the Fermi level, and states are counted down to −12 eV, or −17 for Ge 4s, Ge 4p, Si 3p and P 3p. A shell may have gaps between its marks, so its centre is a mean and needn't be a level. Weight in a distant band can pull a mark far out, and the centre too.", "Densities of states are of both spins, and are converged to about 5%, except beside narrow peaks and in dips. Those at the Fermi level are averaged over about 0.1 eV, so beside a steep edge they take in its tail.", "The rest of the states lies in shells that aren't named, such as most elements' outer s, or in no orbital, as between the atoms. Most metals' empty p shells aren't projected on, so their neighbours' counts and shares take in part of that weight."], "values": {"filled_shells": {"Ag 4d": {"electrons_per_atom": 9.7, "centre_eV": -5.19, "lower_mark_eV": -6.2, "upper_mark_eV": -3.1}, "Ge 4s": {"electrons_per_atom": 1.4, "centre_eV": -10.02, "lower_mark_eV": -13.9, "upper_mark_eV": -3.4}, "Ge 4p": {"electrons_per_atom": 2.4, "centre_eV": null, "lower_mark_eV": null, "upper_mark_eV": -2.4}, "Si 3p": {"electrons_per_atom": 2.4, "centre_eV": null, "lower_mark_eV": null, "upper_mark_eV": -3.1}, "P 3p": {"electrons_per_atom": 3.7, "centre_eV": -4.49, "lower_mark_eV": -8.5, "upper_mark_eV": -1.5}}, "states_at_the_fermi_level_per_eV_per_atom": 0.17, "mean_states_per_eV_per_atom_in_ranges_from_the_fermi_level": {"−1.5 to 0 eV": 0.23, "−0.3 to 0 eV": 0.17, "0 to 0.3 eV": 0.17, "0 to 1.5 eV": 0.33}, "shares_at_the_fermi_level_percent": {"P 3p": 38, "Ge 4p": 21, "Ge 4s": 17, "Si 3p": 3, "Ag 4d": 3, "the rest": 18}, "states_at_the_fermi_level_per_eV_per_atom_of_its_element": {"Ag 4d": 0.033, "Ge 4s": 0.11, "Ge 4p": 0.14, "Si 3p": 0.041, "P 3p": 0.13}}, "structure": {"cell": {"a": 7.684, "b": 8.31, "c": 10.187}, "sites": [["Ag", "4a", 0, 0, 0], ["Ge", "8b", 0.25, 0.25, 0.2489], ["Si", "4a", 0, 0, 0.5066], ["P", "8c", 0, 0.2334, 0.3888], ["P", "8d", 0.2368, 0, 0.636]], "relaxed_in": "r²SCAN", "starting_structure": "a calculated one from the Alexandria database"}, "ground_state": {"method": "r²SCAN", "program": "our DFT code", "energy_above_hull_meV_per_atom": 72, "magnetic_order": "none"}, "notes_on_the_results": {"notes": ["Part of Ge 4p lies far down, among the s bands, which pull its lower mark down to −12.3 eV, and can pull its centre too, which comes out at −5.80 eV, so neither is given as a value.", "Part of Si 3p lies far down, among the s bands, which pull its lower mark down to −12.5 eV, and can pull its centre too, which comes out at −6.54 eV, so neither is given as a value.", "Within 1.5 eV of the Fermi level the density of states, per eV and atom and averaged over about 0.1 eV, is highest (0.75) at −1.35 eV. It stays above half of that from −1.58 to −1.23 eV, which reaches beyond those 1.5 eV. Within 1.5 eV of the Fermi level it is lowest (0.049) at −0.95 eV."]}, "run_times": {"this_property": ["Our DFT code, r²SCAN single point with density of states (8 atoms, 7×7×7 k-mesh, 13×13×13 k-mesh for the density of states): 39 s on 16 vCPUs (Intel Xeon)."]}}